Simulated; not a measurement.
{"formula": "BaPtSi", "space_group": "P2_13", "property": "plasma frequency and Fermi velocity", "method": {"name": "r²SCAN", "program": "The DFT code and BoltzTraP2 26.3.1", "known_error": "In our tests on 28 metals, its plasma frequencies missed the measured ones by 13% in the median and were mostly too high, most of all in the magnets Fe and FeSn, at 1.7 and 2.6 times the measured."}, "notes": ["BoltzTraP2 interpolated the bands from 121 irreducible k-points. The sums over the Fermi surface are at 300 K, without spin–orbit coupling. The plasma frequency is Drude's, unscreened. All electrons are taken to have one mean free path λ, which isn't calculated. Correlations that make electrons heavier are left out."], "structure": {"cell": {"a": 6.677}, "sites": [["Ba", "4a", 0.3635, 0.3635, 0.3635], ["Pt", "4a", 0.0945, 0.0945, 0.0945], ["Si", "4a", 0.6531, 0.6531, 0.6531]], "relaxed_in": "r²SCAN", "starting_structure": "a calculated one from the Materials Project"}, "values": {"plasma_frequency_eV": 2.48, "rms_fermi_velocity_1e5_m_per_s": 5.33, "resistivity_times_mean_free_path_1e-16_ohm_m2": 42.7}, "ground_state": {"method": "r²SCAN", "program": "dft", "energy_above_hull_meV_per_atom": 0, "magnetic_order": "none"}, "run_times": {"this_property": ["r²SCAN single point with band energies (12 atoms, 250 k-points, bands at 22 k-points): 23 s on 4 vCPUs (AMD EPYC).", "r²SCAN single point with band energies, 4 runs (12 atoms, 250 k-points): from 9 s (bands at 48 k-points) to 48 s (bands at 320 k-points) on 16 vCPUs, summing to 1.9 min.", "BoltzTraP2, band interpolation and Boltzmann transport, 3 runs (12 atoms, 5 bands): from 3 s (48 irreducible k-points) to 4 s (22 irreducible k-points) on 4 vCPUs (AMD EPYC), summing to 10 s.", "Together these used 32 vCPU-minutes."]}}